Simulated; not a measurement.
{"property": "capture of carriers at a defect's level", "host": "monoclinic HfO₂", "formula": "HfO2", "space_group": "P2_1/c", "defect": "an interstitial W", "symbol": "W_i", "level": "(+6/+5)", "series": ["Capture at the levels of W_i in monoclinic HfO₂", "Capture at the (+6/+5) level of W_i in monoclinic HfO₂, alone and with a neighbouring defect", "Capture at the (+6/+5) level of interstitials in monoclinic HfO₂", "Capture at the (+6/+5) level of interstitial W, in several hosts"], "method": "Every value is calculated by DFT, and not measured, in our plane-wave PAW DFT code. Each is under its method's name: the screened hybrid HSE06; DD-r²SCAN, which is r²SCAN with a share of 1/ε∞ = 0.22 of unscreened exact exchange; the middle-range hybrid HISS; or plain r²SCAN, whose gap is too narrow. The cell has 144 sites, on r²SCAN's lattice, with one mean-value k-point and smooth cutoffs centred on 510 eV (HSE06 and HISS) and 540 eV (DD-r²SCAN and r²SCAN). Each charge's start came from a search of many sites, shapes and spins in r²SCAN and HSE06. HSE06 relaxed those starts. To find two states that a downhill path joins, one charge's structure is then given the other charge and relaxed. Each method relaxed both states at those spins, and followed each along the line through the minima, with closed shells kept unpolarised. Lower electronic states were searched for at both minima's structures, and not at the other points. The points take a looser SCF tolerance than the default, which moved a test's energy by under 0.2 meV. Where the carrier leaves its orbital on the defect, the difference of the two curves is extended as a straight line. Levels have Kumagai and Oba's correction (Phys. Rev. B 89, 195205), and count from that method's own band edges. The ions beyond the cell are added, as a second vibration that a point charge displaces, to the relaxation energies, Huang–Rhys factors, light, barriers and cross-sections. Cross-sections follow Alkauskas, Yan and Van de Walle (Phys. Rev. B 90, 075202), on each method's anharmonic curves. All take HSE06's electron–phonon coupling with the bands within 26 meV of the edge, uncorrected for the cell's charge, and a point charge's Sommerfeld factor at HSE06's harmonic mean mass. That analysis is by our own code. There is no spin–orbit coupling, dispersion term, vibrational entropy or narrowing of the gap by vibrations.", "lab_check": {"result": "This kind missed most of the marks that were set before it was compared with measurements. Only its levels passed. The figures are HSE06's, mostly for Si, Ge and GaN, and no gate oxide or silicon nitride was checked.", "levels": "Passed in HSE06 and DD-r²SCAN, and missed in the other two. 55 of 57 were found, and missed by 0.13 eV on average (10% of the gap), and by up to 0.67. DD-r²SCAN's missed by 0.13, HISS's by 0.18 and r²SCAN's by 0.28. Differences within a host missed by 0.14 eV, which is 90% of their mean size, though those over 0.2 eV had the right sign in 93% of pairs. The only three in oxides (Ga₂O₃ and ZnO) were all about 0.4 eV too shallow (34 to 71% of their depth). HSE06's gaps of GaN and AlN are 8% too narrow, and the other hybrids' 5 to 16% too wide. Oxides' gaps may be further off.", "relaxation_energies": "Missed. 20 were too large by 0.17 eV on average (53% of the measured mean), as an offset and not a factor, and the other hybrids' were larger still. In GaN about 0.07 eV of that comes from how the measured ones are defined. Changes within a host were good to 28%, and those over 0.1 eV had the right sign in 96% of pairs. Ten phonon energies were 37% too low, largely as they leave out the ions beyond the cell.", "light": "Missed. All 16 energies were too low, by 0.45 eV on average (17%; DD-r²SCAN's missed by 12% and HISS's by 11%) and by up to 1.3 in ZnO, though changes over 0.2 eV within a host all had the right sign. Ten widths in GaN were within 11% on average, but their order was unreliable.", "cross_sections": "Missed badly. 30 of 44 got a value. The 16 that release under three times their relaxation energy were off by a median factor of 10, and by up to 10⁵. The other 14 were off by a median factor of about 6,000, and by up to 10¹⁰ or more, nearly all too low, as were all 7 at attractive centres.", "barriers": "Missed. The cross-sections' own had a value for only 11, which missed by 0.02 eV on average, or as much as their size. Of the 16 classical barriers on the curves, 8 were under 0.1 eV, and the rest were 0.12 to 2.3 eV. So a high barrier or a small cross-section here doesn't show that the real capture is slow."}, "known_error": "A random sample, of 69 levels of 25 defects, was repeated in HSE06 in a cell about twice as large, at one k-point. In gaps over 2 eV the levels moved by 0.3% of the gap on average, the relaxation energies by 1.5% of their mean and the barriers by 5% of theirs. In narrower gaps those were 1.3%, 7% and 27%, the last mostly in a few cases. Cross-sections typically moved under twofold, but at worst by over 10⁵ (in Ge). By the later, fuller set of those repeats, about one in nine distances between the minima, and one in seven Huang–Rhys factors, moved by 10% or more. Searching 26 crossings in all coordinates changed their barriers by about 20% of their mean, and lowered 5 by over 0.1 eV. In a small cell, VASP's HSE06 repeated 172 sums of the two relaxation energies to 0.3% of their mean in the wider gaps, and to 0.5% in the narrower. In one more it ended in another electronic state, and was 55% higher. A barrier that rests on an extended curve is rough. Searching 47 defects again, with three times the random moves, found a state that was over 0.1 eV lower at 5 of their 154 stable charges (3%), all in oxides.", "definitions": "Q is the mass-weighted distance along the straight line from the higher charge's minimum (x = 0) to the lower's (x = 1). A charge's relaxation energy is its energy at the other's structure above its own minimum. Its phonon energy is from the cell's curvature along Q about that minimum, and its Huang–Rhys factor counts the phonons in its relaxation. A barrier on the curves is the least classical energy at which the two states meet, with the carrier at its band's edge. Tunnelling or a crossing off the line can make a real activation energy far lower, and a repulsive centre's field adds to it. Marcus's is (released − λ)²/4λ, for the mean relaxation energy λ, where the two are within twofold. A capture is inverted if it releases more than the final charge's relaxation energy. Light's energies are vertical ones, between the level and that band's edge. They're given where they lie in the gap and both charges keep the carrier on the defect, and don't show that it glows. A width is at half height, for a Gaussian. It takes one vibration along the line for all those in the cell, and so is narrower than they would give wherever soft and stiff ones both take part. A cross-section is for direct capture by many phonons alone, into one final structure, and is the coefficient over √(3kT/m), with the density-of-states mass. It leaves out capture through excited or hydrogen-like states, other vibrations, Auger capture and light, so a real one can be far larger. The carrier is taken to be in its band, though many oxides trap holes by themselves. A host's atom between the sites, with an empty site beside it, has sometimes just swung aside by about 1 Å, with its bonds whole. A small v is a vacancy.", "notes_with_values_in_HSE06_unless_they_name_another_method": ["In this host HSE06 traps a hole with no defect, about 0.11 eV from its band's edge. So a defect binds one only by as much as its level is deeper than that.", "Some of these results are doubtful; see the notes after them."], "band_gap_eV": {"HSE06": 5.72, "DD-r²SCAN": 6.58, "HISS": 6.58, "r²SCAN": 4.59}, "level_above_valence_band_eV": {"HSE06": 0.96, "DD-r²SCAN": 1.29, "HISS": 1.28, "r²SCAN": 0.36}, "distance_between_the_minima_u½Å": {"HSE06": 2.28, "DD-r²SCAN": 2.28, "HISS": 2.31, "r²SCAN": 2.14}, "longest_move_of_an_atom_Å": {"HSE06": 0.11, "DD-r²SCAN": 0.11, "HISS": 0.11, "r²SCAN": 0.11}, "part_of_each_relaxation_energy_from_ions_beyond_the_cell_eV": 0.28, "states": [{"charge": 6, "net_spin_μB": 0, "structure_in_HSE06": "One W lies between the sites, with 7 O at 1.87 to 2.17 Å and 1 Hf at 2.68 Å.", "relaxation_energy_eV": {"HSE06": 0.92, "DD-r²SCAN": 0.96, "HISS": 1.0, "r²SCAN": 0.83}, "phonon_energy_meV": {"HSE06": 32, "DD-r²SCAN": 33, "HISS": 34, "r²SCAN": 32}, "Huang_Rhys_factor": {"HSE06": 23.0, "DD-r²SCAN": 24.0, "HISS": 25.0, "r²SCAN": 20.0}}, {"charge": 5, "net_spin_μB": 1, "structure_in_HSE06": "One W lies between the sites, with 7 O at 1.90 to 2.23 Å and 1 Hf at 2.59 Å.", "relaxation_energy_eV": {"HSE06": 0.96, "DD-r²SCAN": 1.0, "HISS": 1.05, "r²SCAN": 0.89}, "phonon_energy_meV": {"HSE06": 33, "DD-r²SCAN": 34, "HISS": 35, "r²SCAN": 33}, "Huang_Rhys_factor": {"HSE06": 24.0, "DD-r²SCAN": 25.0, "HISS": 25.0, "r²SCAN": 22.0}}], "electron_capture": {"reaction": "W_i(+6) + e⁻ → W_i(+5)", "centre": "attractive", "energy_released_eV": {"HSE06": 4.76, "DD-r²SCAN": 5.29, "HISS": 5.3, "r²SCAN": 4.23}, "barrier_rests_on_an_extended_curve_in": "HSE06, DD-r²SCAN, HISS and r²SCAN", "barrier_on_the_curves_eV": {"HSE06": "over 2.5", "DD-r²SCAN": "over 2.5", "HISS": "over 2.5", "r²SCAN": "over 2.5"}, "Marcus's_barrier_eV": {"HSE06": "over 2.5", "DD-r²SCAN": "over 2.5", "HISS": "over 2.5", "r²SCAN": "over 2.5"}, "emitted_light_eV": {"HSE06": 3.8, "DD-r²SCAN": 4.29, "HISS": 4.25, "r²SCAN": 3.34}, "its_width_at_0_K_eV": {"HSE06": 0.51, "DD-r²SCAN": 0.52, "HISS": 0.53, "r²SCAN": 0.49}, "absorbed_light_that_frees_the_carrier_eV": {"HSE06": 5.68, "DD-r²SCAN": 6.25, "HISS": 6.29}, "doubts_on_the_cross_section": "In HSE06 the capture releases over three times its relaxation energy, where one vibration gives far too little, and other routes usually take over. An attractive centre often captures much faster through its hydrogen-like states.", "direct_multiphonon_cross_section_at_300_K_cm²": {"HSE06": "under 1e-24", "DD-r²SCAN": "under 1e-24", "HISS": "under 1e-24", "r²SCAN": "under 1e-24"}, "in_HSE06": {"coupling_eV_per_u½Å": 0.017, "coupling_taken_at": "W_i(+5)", "Sommerfeld_factor_at_300_K": 63.0}}, "hole_capture": {"reaction": "W_i(+5) + h⁺ → W_i(+6)", "centre": "repulsive", "energy_released_eV": {"HSE06": 0.96, "DD-r²SCAN": 1.29, "HISS": 1.28, "r²SCAN": 0.36}, "barrier_on_the_curves_eV": {"HSE06": 0.0, "DD-r²SCAN": 0.03, "HISS": 0.02, "r²SCAN": 0.07}, "Marcus's_barrier_eV": {"HSE06": 0.0, "DD-r²SCAN": 0.02, "HISS": 0.02, "r²SCAN": 0.07}, "emitted_light_eV": {"DD-r²SCAN": 0.33, "HISS": 0.28}, "absorbed_light_that_frees_the_carrier_eV": {"HSE06": 1.92, "DD-r²SCAN": 2.29, "HISS": 2.33, "r²SCAN": 1.25}, "doubts_on_the_cross_section": "A point charge overstates the repulsion of so heavy or weakly screened a carrier.", "direct_multiphonon_cross_section_at_300_K_cm²": {"HSE06": "under 1e-24", "DD-r²SCAN": "under 1e-24", "HISS": "under 1e-24", "r²SCAN": "under 1e-24"}, "in_HSE06": {"coupling_eV_per_u½Å": 0.016, "coupling_taken_at": "W_i(+6)", "Sommerfeld_factor_at_300_K": 1.5e-11}}, "agreement_between_methods": {"the_level_lies": {"in the gap's lower half": "HSE06, DD-r²SCAN, HISS and r²SCAN"}, "the_lower_barrier_on_the_curves_is": {"the hole's": "HSE06, DD-r²SCAN, HISS and r²SCAN"}, "the_electron's_capture_is": {"inverted": "HSE06, DD-r²SCAN, HISS and r²SCAN"}, "the_hole's_capture_is": {"inverted": "HSE06, DD-r²SCAN and HISS", "not inverted": "r²SCAN"}, "range_of_λ_among_the_hybrids_as_percent_of_its_mean": 8}, "atoms_in_HSE06": {"orbital_that_takes_the_carrier": "By Löwdin's projections at x = 0.5 and one k-point, which can make like atoms differ, it has 51% on W1 (mostly d), 10% on Hf1 (mostly d) and 6% on O4 (mostly p), and 1% on the half of the atoms that is furthest from the defect.", "bonds_and_near_distances_that_change_most_Å_from_+6_to_+5": ["Hf4–O7 2.758 → 2.634", "O3–Hf2 2.689 → 2.585", "Hf1–O7 2.421 → 2.322", "Hf1–W1 2.676 → 2.585", "Hf1–O5 2.284 → 2.200", "O3–Hf3 2.314 → 2.242"], "columns": "atom | place at x = 0, in Å from the defect's middle | move to x = 1, in Å | moments at x = 0 and 1, in μB | Bader charges likewise", "nearest_atoms": ["W1 | 0.00 0.00 0.00 | 0.03 0.01 0.03 | 0.00 0.58 | 3.05 2.72", "O1 | -1.15 1.37 0.53 | -0.01 0.03 -0.03 | 0.00 0.04 | -1.24 -1.27", "O2 | -0.69 -1.04 1.41 | -0.01 -0.05 0.02 | 0.00 0.04 | -1.25 -1.28", "O3 | 1.43 1.10 -0.62 | 0.07 0.04 0.07 | 0.00 0.03 | -1.26 -1.30", "O4 | -0.27 -1.64 -0.96 | -0.01 -0.06 0.01 | 0.00 0.04 | -1.22 -1.28", "O5 | -0.71 0.55 -1.75 | 0.03 0.02 -0.04 | 0.00 0.02 | -1.26 -1.30", "O6 | 0.95 0.85 1.74 | -0.01 0.00 0.02 | 0.00 0.00 | -1.35 -1.36", "O7 | 1.80 -1.21 -0.08 | 0.07 -0.04 -0.06 | 0.00 0.02 | -1.35 -1.37", "Hf1 | 1.26 -0.45 -2.31 | -0.04 0.00 0.09 | 0.00 0.12 | 2.64 2.62", "Hf2 | 2.91 -0.02 1.33 | -0.01 0.01 -0.04 | 0.00 0.01 | 2.76 2.76", "Hf3 | 3.30 2.22 -1.41 | -0.01 -0.01 0.00 | 0.00 0.00 | 2.79 2.79", "Hf4 | 3.30 -3.11 -1.40 | -0.02 0.03 0.00 | 0.00 0.00 | 2.76 2.76"]}, "curves_in_HSE06": {"columns": "x | Q in u½Å | the cell's energy in eV above its own minimum, of W_i(+6) | of W_i(+5). Brackets mark a point that the curve leaves out, as one charge's electrons are changing their state there or before it, and a dash one that wasn't obtained.", "points": ["-2.00 | -4.55 | 2.602 | (5.879)", "-1.47 | -3.35 | 1.402 | 4.070", "-0.96 | -2.20 | 0.602 | 2.598", "-0.47 | -1.07 | 0.141 | 1.460", "0.00 | 0.00 | 0.000 | 0.681", "0.25 | 0.57 | 0.040 | 0.384", "0.50 | 1.14 | 0.160 | 0.171", "0.75 | 1.71 | 0.358 | 0.043", "1.00 | 2.28 | 0.633 | 0.000", "1.45 | 3.31 | 1.324 | 0.141", "1.93 | 4.41 | 2.310 | 0.601", "2.42 | 5.53 | (3.502) | 1.400", "2.94 | 6.70 | (4.829) | 2.599"]}, "host_crystal": {"primitive_cell_Å": ["5.1136 0.0000 -0.0068", "0.0000 5.1816 0.0000", "-0.8647 0.0000 5.2237"], "supercell_matrix": [[-1, 2, -1], [1, 2, 1], [2, -1, -1]], "nearest_image_Å": 12.4, "means_over_directions_in_r²SCAN": {"optical_permittivity": 4.55, "static_permittivity": 17.6, "mean_longitudinal_optical_phonon_meV": 83}, "masses_of_one_band_and_valley_in_HSE06": {"electron": {"density_of_states": 1.6, "harmonic_mean": 1.3}, "hole": {"density_of_states": 3.1, "harmonic_mean": 2.7}}}, "notes_on_the_results": {"notes_with_values_in_HSE06_unless_they_name_another_method": ["In HSE06, DD-r²SCAN, HISS and r²SCAN the charge correction of W_i(+6) is large or fits poorly, so the level is less sure.", "In HSE06, DD-r²SCAN, HISS and r²SCAN the charge correction of W_i(+5) is large or fits poorly, so the level is less sure."]}, "run_times": ["HSE06 relaxation and search for lower electronic states in our DFT code, 3 runs (145 atoms): 29 to 37 s each on one H100.", "HSE06 in our DFT code: both charges' relaxations, the points of both curves, and the searches for lower electronic states (145 atoms): 288 s on one H100.", "HSE06 relaxation of the perfect supercell, and band edges in the primitive cell, in our DFT code (144 atoms): 19 s on one H200.", "HSE06 electron–phonon couplings with the band edges in our DFT code (145 atoms): 166 s on one H100.", "DD-r²SCAN in our DFT code: both charges' relaxations, the points of both curves, and the searches for lower electronic states (145 atoms): 341 s on one H100.", "DD-r²SCAN relaxation of the perfect supercell, and band edges in the primitive cell, in our DFT code (144 atoms): 17 s on one H200.", "HISS in our DFT code: both charges' relaxations, the points of both curves, and the searches for lower electronic states (145 atoms): 313 s on one H100.", "HISS relaxation of the perfect supercell, and band edges in the primitive cell, in our DFT code (144 atoms): 49 s on one H200.", "r²SCAN in our DFT code: both charges' relaxations, the points of both curves, and the searches for lower electronic states (145 atoms): 1,192 s on 32 vCPUs (Intel Xeon).", "r²SCAN relaxation of the perfect supercell, and band edges in the primitive cell, in our DFT code (144 atoms): 20 s on 32 vCPUs (AMD EPYC)."]}